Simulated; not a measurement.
{"formula": "SrPtCuAs2", "space_group": "P4/nmm", "property": "Bader charges", "method": {"name": "r²SCAN, with Bader's analysis of the density", "program": "our DFT code", "known_error": "In our tests on over 100 crystals, our DFT code's and VASP's mean charges of an element differed by 0.01 e in the median, and by about 0.3 e at most, in perchlorates, where our DFT code's match a calculation with all the electrons."}, "notes": ["Sites are numbered by element in the order of the structure's list, and are given only where an element's atoms differ by 0.05 e or more.", "A Bader charge is not an oxidation state: in a salt it's usually smaller, and in an alloy it also counts how the atoms share the space.", "Our own script averages the atoms' charges, and gives any maximum of the density on a bond between two like atoms of a non-metal or metalloid to those atoms.", "Electrons between the atoms, as in an electride, count as an atom's unless the density has a maximum there.", "The values leave out spin–orbit coupling."], "structure": {"origin_choice": 2, "cell": {"a": 4.402, "c": 10.087}, "sites": [["Sr", "2c", 0.25, 0.25, 0.2469], ["Pt", "2c", 0.25, 0.25, 0.6207], ["Cu", "2a", 0.75, 0.25, 0], ["As", "2b", 0.75, 0.25, 0.5], ["As", "2c", 0.25, 0.25, 0.8716]], "relaxed_in": "r²SCAN", "starting_structure": "a calculated one from the Open Quantum Materials Database"}, "values": {"mean_charges_e": {"Sr": 1.44, "Pt": -0.79, "Cu": 0.09, "As": -0.37}, "charges_of_unlike_sites_e": {"As1": 0.04, "As2": -0.78}, "mean_basin_volumes_Å3": {"Sr": 18.0, "Pt": 22.7, "Cu": 15.4, "As": 20.8}}, "ground_state": {"method": "r²SCAN", "program": "our DFT code", "energy_above_hull_meV_per_atom": 59, "magnetic_order": "none"}, "run_times": {"this_property": ["Our DFT code, r²SCAN single point with Bader charges (10 atoms, 432 k-points): 31 s on 4 vCPUs (AMD EPYC)."]}}